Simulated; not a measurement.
{"formula": "RhPd2Al4", "space_group": "Cmmm", "property": "orbital make-up of the electronic states", "method": {"name": "r²SCAN, with Löwdin's projections of the states", "program": "our DFT code", "known_error": "In our tests on 61 crystals, our DFT code and VASP agreed within 0.05 eV on a centre and 1 point on a share nine times in ten, but another choice of orbitals often changes a share by 10 to 60% of itself, and typically moves a centre by 0.1 eV, or by 0.3 for an early metal's d and 0.7 for a metal's p."}, "notes": ["Our DFT code projects the states on free atoms' orbitals, made orthogonal by Löwdin's method, and our own script averages over energy, so counts and shares are approximate.", "A shell's centre is the mean energy of the middle 80% of its filled states, over all its element's atoms, and its marks are the means around their 10% and 90% points. Its count includes its share of the bonds, so a formally empty shell has one too.", "Energies are from the Fermi level, and states are counted down to −12 eV, or −17 for Al 3p. A shell may have gaps between its marks, so its centre is a mean and needn't be a level. Weight in a distant band can pull a mark far out, and the centre too.", "Densities of states are of both spins, and are converged to about 5%, except beside narrow peaks and in dips. Those at the Fermi level are averaged over about 0.1 eV, so beside a steep edge they take in its tail.", "The rest of the states lies in shells that aren't named, such as most elements' outer s, or in no orbital, as between the atoms. Most metals' empty p shells aren't projected on, so their neighbours' counts and shares take in part of that weight."], "structure": {"cell": {"a": 6.003, "b": 8.42, "c": 4.203}, "sites": [["Rh", "2a", 0, 0, 0], ["Pd", "4j", 0, 0.2413, 0.5], ["Al", "4e", 0.25, 0.25, 0], ["Al", "4h", 0.2677, 0, 0.5]], "relaxed_in": "r²SCAN", "starting_structure": "a calculated one from the Alexandria database"}, "values": {"filled_shells": {"Rh 4d": {"electrons_per_atom": 8.5, "centre_eV": -2.91, "lower_mark_eV": -5.4, "upper_mark_eV": -1.4}, "Pd 4d": {"electrons_per_atom": 9.3, "centre_eV": -4.34, "lower_mark_eV": -6.2, "upper_mark_eV": -2.3}, "Al 3p": {"electrons_per_atom": 2.1, "centre_eV": -3.87, "lower_mark_eV": -7.6, "upper_mark_eV": -0.7}}, "states_at_the_fermi_level_per_eV_per_atom": 0.28, "mean_states_per_eV_per_atom_in_ranges_from_the_fermi_level": {"−1.5 to 0 eV": 0.39, "−0.3 to 0 eV": 0.31, "0 to 0.3 eV": 0.27, "0 to 1.5 eV": 0.25}, "shares_at_the_fermi_level_percent": {"Al 3p": 50, "Pd 4d": 17, "Rh 4d": 16, "the rest": 17}, "states_at_the_fermi_level_per_eV_per_atom_of_its_element": {"Rh 4d": 0.32, "Pd 4d": 0.16, "Al 3p": 0.25}}, "ground_state": {"method": "r²SCAN", "program": "our DFT code", "energy_above_hull_meV_per_atom": 56, "magnetic_order": "none"}, "notes_on_the_results": {"notes": ["Within 1.5 eV of the Fermi level the density of states, per eV and atom and averaged over about 0.1 eV, is highest (0.50) at −0.60 eV. Within 1.5 eV of the Fermi level it is lowest (0.21) at the upper end of that range."]}, "run_times": {"this_property": ["Our DFT code, r²SCAN single point with density of states (7 atoms, 441 k-points, 3,136-point k-mesh for the density of states): 18 s on 16 vCPUs (AMD EPYC)."]}}